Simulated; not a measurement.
{"formula": "Y4PTe3", "space_group": "Cmmm", "property": "relaxed structure and formation energy", "method": {"name": "r²SCAN+rVV10", "program": "dft"}, "notes": ["A learned potential took the relaxation's first steps, and DFT finished it. No distortion of lower symmetry was looked for, except any that an order of spins or orbitals brings, so the crystal may be unstable against one.", "The values with spin–orbit coupling rest on a further run, with no atom moved. All the others leave it out.", "The hull is built from a list of measured and predicted phases of these elements, in the same method. Most of those were relaxed by a learned potential and then loosely by DFT, which in a few left the potential's cell as it was.", "In our tests the cohesive energies of 22 transition metals missed by 0.4 eV per atom on average, and a compound carries its elements' errors in proportion.", "The states at the Fermi level are averaged over about 0.1 eV.", "A label such as Y1 counts that element's sites, in the structure's order.", "The formation energy is relative to hcp Y (ferromagnetic in r²SCAN+rVV10, unlike the real metal; the moments lower that metal by about 40 meV per Y atom), black P (measured enthalpies usually start from red P or else from white P, which lies higher) and trigonal Te.", "Our list of phases has no other structure of this formula, so none was compared."], "structure": {"cell": {"a": 8.661, "b": 12.095, "c": 4.197}, "sites": [["Y", "4g", 0.2846, 0, 0], ["Y", "4j", 0, 0.2729, 0.5], ["P", "2c", 0.5, 0, 0.5], ["Te", "2d", 0, 0, 0.5], ["Te", "4e", 0.25, 0.25, 0]], "relaxed_in": "r²SCAN+rVV10", "before_relaxation": {"source": "a calculated one from the Alexandria database", "space_group": "Cmmm", "cell": {"a": 8.714, "b": 12.159, "c": 4.216}, "sites": [["Y", "4g", 0.2855, 0, 0], ["Y", "4j", 0, 0.2732, 0.5], ["P", "2c", 0.5, 0, 0.5], ["Te", "2d", 0, 0, 0.5], ["Te", "4e", 0.25, 0.25, 0]]}}, "values": {"formation_energy_eV_per_atom": -1.692, "energy_above_hull_meV_per_atom": 17, "cohesive_energy_eV_per_atom": 5.25, "band_gap_eV": 0.0, "states_at_fermi_level_per_eV_per_atom": 0.4, "unenhanced_sommerfeld_coefficient_mJ_per_K2_per_mol_of_atoms": 0.94, "density_g_per_cm3": 5.81, "volume_Å3_per_atom": 27.48, "magnetic_order": "none", "formation_energy_with_spin_orbit_eV_per_atom": -1.685, "band_gap_with_spin_orbit_eV": 0.0, "states_at_fermi_level_with_spin_orbit_per_eV_per_atom": 0.4, "dimensions_of_bonding": 3, "is_polar": false, "nearest_neighbours_Å": {"Y–P": 2.75, "Y–Te": 3.03}, "neighbours": {"Y1": "2 P at 2.81 Å and 4 Te (2 at 3.04 and 2 at 3.24 Å) [YP₂Te₄ octahedron, angles 81 to 97°]", "Y2": "1 P at 2.75 Å and 5 Te (4 at 3.03 and 1 at 3.30 Å) [YPTe₅ octahedron, angles 85 to 95°]", "P": "6 Y (2 at 2.75 and 4 at 2.81 Å)", "Te1": "6 Y (4 at 3.24 and 2 at 3.30 Å)", "Te2": "6 Y (4 at 3.03 and 2 at 3.04 Å)"}, "shortest_distances_of_other_pairs_Å": {"Y–Y": 3.73}, "lowest_mixture_of_other_formulas": [{"formula": "Y6PTe5", "space_group": "C2/m", "share_of_atoms": 0.75, "formation_energy_eV_per_atom": -1.667, "structure_is_by_analogy": true}, {"formula": "Y2PTe", "space_group": "P6_3/mmc", "share_of_atoms": 0.25, "formation_energy_eV_per_atom": -1.838, "structure_is_by_analogy": true}], "energy_above_that_mixture_meV_per_atom": 17}, "notes_on_the_results": {"notes": ["Through its 2 P and 4 Te, Y1 shares edges with 12 Y, and corners with 6 Y (Y–P/Te–Y 180°). Through its 1 P and 5 Te, Y2 shares edges with 12 Y, and corners with 6 Y (Y–P/Te–Y 180°).", "No lower state came from starting with parallel spins."], "on_the_method": {"known_error": "On compounds with a large volume per atom in our tests, it missed measured formation enthalpies by 0.06 eV per atom and volumes by 1.7% on average. Its competing phases and elements may have used any of our builds. Put on one zero, their energies agreed within 0.13 meV per atom in nine of ten, but about one magnetic run in fifty ended in another state."}}, "run_times": {"relaxation_and_ground_state": ["The learned potential PET-MAD, first guess at the structure, which DFT may not use (8 atoms): 12 s on 4 vCPUs (AMD EPYC).", "r²SCAN+rVV10 single point, 5 runs (8 atoms): from 10 s (144 k-points, light settings) to 24 s (384 k-points) on 4 vCPUs (AMD EPYC), summing to 86 s.", "r²SCAN+rVV10 relaxation (8 atoms, 180 k-points, 5 steps): 8 s on 16 vCPUs (AMD EPYC).", "r²SCAN+rVV10 single point with band energies (8 atoms, 224 k-points, bands at 168 k-points): 10 s on 16 vCPUs (AMD EPYC).", "r²SCAN+rVV10 single point with density of states (8 atoms, 105 k-points, 840-point k-mesh for the density of states): 10 s on 16 vCPUs (AMD EPYC).", "r²SCAN+rVV10+SOC single point with density of states (8 atoms, 105 k-points, 840-point k-mesh for the density of states): 25 s on 16 vCPUs (AMD EPYC).", "Together these used 21 vCPU-minutes."]}}